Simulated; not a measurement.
{"formula": "RbLaSi(CN2)4", "space_group": "I-4", "property": "piezoelectric response", "method": {"name": "r²SCAN, from the Berry phases and stresses of strained cells, the Born charges and the vibrations at Γ, at 0 K", "program": "dft", "known_error": "In our tests of r²SCAN on three crystals like wurtzite, d₃₃ was 2 to 20% from the measured one, and a soft crystal's coefficients, or those whose electrons' and atoms' parts largely cancel, can be much further off."}, "notes": ["The coefficients are the independent ones of one domain, in Voigt's notation, with x along a and y in the plane of a and b. e is for a held strain, and d for a free crystal. Both change sign in the inverted crystal.", "The remaining notes are on the crystal's structure and ground state.", "The gap in r²SCAN is typically 20 to 30% too narrow, by our tests."], "structure": {"cell": {"a": 8.516, "c": 6.865}, "sites": [["Rb", "2a", 0, 0, 0], ["La", "2c", 0, 0.5, 0.25], ["Si", "2d", 0, 0.5, 0.75], ["C", "8g", 0.1896, 0.2759, 0.632], ["N", "8g", 0.0956, 0.6222, 0.9089], ["N", "8g", 0.1566, 0.7446, 0.3338]], "relaxed_in": "r²SCAN", "starting_structure": "a calculated one from the Materials Project"}, "values": {"largest_longitudinal_e_C_per_m2": null, "largest_longitudinal_d_pC_per_N": null, "largest_shear_d_pC_per_N": null, "size_of_hydrostatic_d_pC_per_N": null, "largest_longitudinal_g_mV_m_per_N": null, "largest_thickness_coupling_k2_percent": null, "largest_shear_thickness_coupling_k2_percent": null, "largest_clamped_film_e31f_C_per_m2": null, "largest_harvesting_figure_GPa": null, "e_C_per_m2": null, "d_pC_per_N": null}, "ground_state": {"method": "r²SCAN", "program": "dft", "energy_above_hull_meV_per_atom": 23, "magnetic_order": "none"}, "notes_on_the_results": {"notes": ["No reliable coefficients were found. With the atoms free, the lowest eigenvalue of the elastic constants, which counts a shear's constant twice, is −2.2 GPa. That rests on the vibration at 28 cm⁻¹, a small error in which would change it greatly, so the calculation can't tell whether the crystal is mechanically stable. The lowest eigenvalue belongs to a strain in the proportions ε₁ = 1, ε₂ = −1, ε₆ = −0.7, with x along a and y in the plane of a and b. What the strained cells gave in r²SCAN follows. Those numbers are for a cell that is held in this shape, and don't count as results. Elastic constants, with the atoms free and no field: C₁₁ = 30.2, C₁₂ = 23.2, C₁₃ = 2.2, C₃₃ = 70.0, C₄₄ = 12.6, C₆₆ = 41.7 and C₁₆ = 14.1 GPa. Piezoelectric stress coefficients, with x along a and y in the plane of a and b: e₁₄ = 0.08, e₁₅ = −0.03, e₃₁ = 0.25 and e₃₆ = −0.37 C/m²."]}, "run_times": {"this_property": ["r²SCAN DFPT Γ-point phonons, permittivity and Born charges with their ground state (15 atoms, 45 k-points, further k-points of its own for the field's response): 26 s on 16 vCPUs (AMD EPYC).", "r²SCAN single point with Berry-phase polarisation, 5 runs (15 atoms, 4×4×4 k-mesh): 16 to 29 s each on 4 vCPUs (AMD EPYC), summing to 1.9 min.", "Together these used 15 vCPU-minutes."]}}